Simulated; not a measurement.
{"formula": "Y3Ag", "space_group": "Pnma", "property": "electric field gradients and quadrupole couplings", "method": {"name": "r²SCAN", "program": "dft", "known_error": "In our tests on 74 crystals, 83 quadrupole couplings of various elements lay typically 10% from the measured ones, and within 25% four times in five, though small ones can be far off."}, "notes": ["The gradients are for atoms at rest. Vzz is the tensor's principal value of largest size. A site's number counts its element's sites in the structure's order."], "caution": "Some of these results are doubtful; see the notes after them.", "structure": {"cell": {"a": 6.992, "b": 9.898, "c": 6.729}, "sites": [["Y", "4c", 0.0109, 0.25, 0.1169], ["Y", "8d", 0.1997, 0.0547, 0.6994], ["Ag", "4c", 0.4235, 0.25, 0.963]], "relaxed_in": "r²SCAN", "starting_structure": "a calculated one, made by putting other elements into a structure from the Materials Project or the Crystallography Open Database and relaxing it with the learned potential PET-OMat"}, "values": {"sites": {"Y1": {"Vzz_1e21_V_per_m2": 3.52, "asymmetry": 1.0}, "Y2": {"Vzz_1e21_V_per_m2": -4.13, "asymmetry": 0.88}, "Ag": {"Vzz_1e21_V_per_m2": 6.35, "asymmetry": 0.22, "Vzz_axis": "at 53° to its shortest bond (to Y)"}}}, "ground_state": {"method": "r²SCAN", "program": "dft", "energy_above_hull_meV_per_atom": 33, "magnetic_order": "none"}, "notes_on_the_results": {"notes": ["By Löwdin's projections, Ag's d orbitals hold 9.69 electrons, and dxy + dx²−y² − (dxz + dyz)/2 − dz² is −0.01, with z along the axis of Vzz. These counts move charge from anions to cations, so they compare only between sites with like neighbours, and to about 0.03 electron. A positive imbalance makes Vzz more positive, but uneven p orbitals, which aren't counted, often outweigh it.", "At Y1 and Y2, a coarser mesh of k-points may change the gradient by up to a quarter, or by 0.04 × 10²¹ V/m² where it is small.", "Where the asymmetry is near 1, Vzz's sign and axis say little."]}, "run_times": {"this_property": ["r²SCAN single point with electric field gradients, 2 runs (16 atoms): 10 s (200 k-points) and 11 s (420 k-points) on 16 vCPUs.", "r²SCAN single point (16 atoms, 200 k-points): 25 s on 16 vCPUs (Intel Xeon).", "Together these used 12 vCPU-minutes."]}}